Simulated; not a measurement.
{"formula": "TaFeRhGa", "space_group": "F-43m", "property": "altermagnetism and spin splitting", "method": {"name": "r²SCAN", "program": "dft", "known_error": "Its classing of a given order agreed with a second analysis for all 137 antiferromagnets in our tests, so it is as sure as the calculated order and structure."}, "notes": ["The values leave out spin–orbit coupling.", "The remaining notes are on the crystal's structure and ground state.", "r²SCAN puts the magnetic metals Cr, Fe and Co too low in energy beside many of their compounds, so one that has been made can seem unstable, most of all where that element is among its competing phases.", "r²SCAN can give a metal moments that are too large, or that the real one lacks, and can choose the wrong order."], "caution": "The crystal's structure or ground state is in some doubt; see the notes after the results.", "values": {"is_altermagnet": false, "largest_spin_moment_within_a_sphere_μB": 1.98}, "structure": {"cell": {"a": 6.087}, "sites": [["Ta", "4a", 0, 0, 0], ["Fe", "4c", 0.25, 0.25, 0.25], ["Rh", "4d", 0.75, 0.75, 0.75], ["Ga", "4b", 0.5, 0.5, 0.5]], "relaxed_in": "r²SCAN", "starting_structure": "a calculated one from the Open Quantum Materials Database"}, "ground_state": {"method": "r²SCAN", "program": "dft", "energy_above_hull_meV_per_atom": 37, "magnetic_order": "antiferromagnetic"}, "notes_on_the_results": {"notes": ["In the calculated order, spins are opposed in 2/3 of the Fe–Fe pairs at 4.30 Å and in none at 6.09 Å. The real crystal's pattern can be another.", "It isn't an altermagnet, since a translation takes one spin's atoms to the other's, which makes the two spins' bands the same at every k-point. None of the orders that were searched is one.", "The remaining notes are on the crystal's structure and ground state.", "In its magnetic order, a distortion strains the crystal by up to 0.4%, which is averaged out in the structure that is given."]}}